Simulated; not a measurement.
{"series": "Thermal ALD on Cu(111) with HCOOH", "what_changes": "the metal's precursor", "about": "These values are gathered from the members' own records, and the series may have further members that aren't given here. A pair of members is compared in the methods that have both. The methods disagree on it if two put it in opposite orders, each by more than any stated margin, and it's otherwise too close to tell if one is within that margin. Signs are counted likewise. A percentage is null where the mean size is within the margin. Agreement between methods doesn't show that they're right.", "quantities": [{"quantity": "the lowest temperature at which the film grows, limited or not, in K", "methods_and_checks": ["Our own mean-field simulations of thermal ALD on one face of the film, every 25 °C from 50 to 650 °C, with rate constants from plane-wave DFT: rev-vdW-DF2's structures and vibrations, and each functional's single points. Doses are 10 Pa of the precursor for 2 s and 100 Pa of each co-reactant for 10 s. optB88-vdW is close kin to rev-vdW-DF2, and RPBE has no dispersion, which can give a molecule a false barrier to landing. The model has only the film's own surface and buries free carbon only where a quantity says so, so it can miss the decomposition that ends a real window. It assumes that by-products never return, so that an uphill cycle can run, that a dose of Si or B limits itself, and that just one layer of a compound film can react in a cycle, and mixes freely. It also assumes that H and a co-reactant's own species don't crowd the precursor's, though in DFT's layers they do. Many windows rest on that, so a note gives rev-vdW-DF2's value with shared crowding where it differs. Each cycle has its own list of steps, whose choice can change a carbon-bearing precursor's growth hundreds of times, and decide whether there is any. A full layer can jam, since a step's products need their whole size in it, which can give a false lack of growth. Growth counts as the film's where it's near its composition, the precursor doesn't go on depositing with its residues, and no one foreign solid stays favoured, with over one atom a nm² of its foreign elements on the face, through all the doses (in unlimited growth, the precursor's) of the last cycle, or of most of the last ones where they swing. One usually is after some dose, so a real film may be impure. Growth doesn't count as self-limited where a longer dose of the precursor, or of a co-reactant with Al or Zn, was found to raise the deposit steeply, to several layers. All four functionals put every checked deposition from a halide, a carbonyl or RuO4 too far uphill, by about half of its enthalpy's mean size, so a lack of growth, or etching, may be false even where they agree. This model missed our pass mark against published processes (70% of each outcome right, and temperatures within 50 K, better than guessing their median and 75% in order). So did an earlier version, whose cases guided its changes. It ran at its own doses, on flat faces, and is fitted to no case, but wasn't built blind to any. Growth counted, self-limited or not, at any temperature that the paper tried, unless one foreign solid stayed favoured. The figures are rev-vdW-DF2's. Its new cases are too few for a pass. Of 6 processes that grew the metal, it grew it in 3, but all of those are just old cases with one more dose. In 6 that grew an oxide or a nitride, it grew no metal, but nothing else either. For 7 precursors, its temperatures of decomposition were a mean 219 K from the published ones (42% of the absolute temperature; +162 K with its sign), or 120 K (23%; +40 K) if their carbon can become graphite, against 85 K for guessing their median. Many of the published ones are only upper bounds, and one is disputed. On the old cases, which are no test of the changes, it grew the metal in 19 of the 24 that did (RPBE in 4, and rev-vdW-DF2 in 2 if every adsorbate crowds every other), and wrongly in 3 of the 11 that didn't. It was off by 78 K (16%; +58 K) in 18 lowest reported temperatures of growth, against 47 K for guessing, and by 267 K (50%; +255 K) in 8 of decomposition, or 126 K (24%; +37 K) with graphite, against 86 K. Temperatures outside 50 to 650 °C count as those ends, and without graphite 9 of the 15 precursors didn't decompose below 650 °C. Most of the processes that grew the metal burn the ligands of Ru, Rh or Ir, and none confirms the model's growth from a chloride, or of a silicide or an aluminide. The model also missed our pass mark on published processes for Co, Cu, Ni, Pt, W and four nitrides, with no silicide or aluminide among them. They were listed beforehand, but the model was then changed after runs on closely related cycles, and a few weren't calculated. In rev-vdW-DF2 it grew the metal in 13 of 15 that did (7 if every adsorbate crowds every other, and 4 in RPBE), though two of those were only a Cu precursor's own decomposition. The count stayed at 13 until more of nitrogen's steps were added, which made it 14, but that came after these results had been seen, so the gain is no test. It grew the metal in just 2 of 12 more that had been set aside as poorer tests. It grew a conducting nitride in 2 of 10 that did, and only from 450 °C. Of 28 that gave an oxide, another nitride or nothing, it wrongly grew the conductor in 11 (4 with that crowding), and nothing in 14. With O₂ or O₃ as the only co-reactant, all 12 processes of Co, Cu, Ni and W really gave oxides, but it gave the metal in 7. It was off by a mean 122 K (23% of the absolute temperature; +89 K with its sign) in 11 lowest reported temperatures of growth, most of all on the nitrides, against 79 K for guessing their median. In 11 temperatures of decomposition, many only bounds and none on Cu or Ni, it was off by 264 K (51%; +264 K), or 135 K (26%; +84 K) with graphite, against 66 K. Those figures count as 650 °C the 2 that didn't grow below that, and the 7 that didn't decompose (1 with graphite)."], "members": [{"member": "Cu(P(CH3)3)(acac)", "note": "None up to 923 K in RPBE. Perhaps lower in rev-vdW-DF2, r²SCAN+rVV10 and optB88-vdW. The precursor's carbon has no sink in the model's main runs, so any that stays shuts the face, and limits the growth by assumption. A lack of deposition by the precursor alone, or a window's upper end, is therefore no sign that it's stable. In the other limit, if its carbon can also become graphite with no barrier, which may be too easy, the precursor alone first goes on depositing at 50 °C in rev-vdW-DF2. Only bare C atoms and chains become graphite, so any other fragments can jam the face, and delay that by over 100 K. Growth counts as self-limited at 425 to 475 °C in rev-vdW-DF2; 400 and 450 to 575 °C in r²SCAN+rVV10, though it's unlimited at a lower temperature. Only thresholds tell the two apart, so it may still rise in step with the dose. At 400 °C in r²SCAN+rVV10 the cycles don't settle, but swing, and their mean is given. Such swings need the model's uniform layer, and may not be real.", "rev-vdW-DF2": 323.0, "r²SCAN+rVV10": 323.0, "optB88-vdW": 323.0}, {"member": "Cu(P(CH3)3)Cp", "note": "None up to 923 K in RPBE. Perhaps lower in r²SCAN+rVV10. With shared crowding, 523 K. At 275 °C rev-vdW-DF2 favours solid C after Cu(P(CH3)3)Cp, by 1.31 eV an atom. The model keeps such atoms on top, for another dose to remove, so a real film may be less pure, or that solid. As the precursor lands, a ligand already lets go of much of its hold on the metal, so its binding includes that, and its first barriers aren't those of the whole molecule. Whether a search finds such a form is partly chance, and can make similar precursors' binding differ by over 2 eV. The precursor's carbon has no sink in the model's main runs, so any that stays shuts the face, and limits the growth by assumption. A lack of deposition by the precursor alone, or a window's upper end, is therefore no sign that it's stable. In the other limit, if its carbon can also become graphite with no barrier, which may be too easy, the precursor alone first goes on depositing at 400 °C in rev-vdW-DF2. Only bare C atoms and chains become graphite, so any other fragments can jam the face, and delay that by over 100 K.", "rev-vdW-DF2": 423.0, "r²SCAN+rVV10": 323.0, "optB88-vdW": 398.0}, {"member": "Cu(acac)2", "note": "None up to 923 K in RPBE. Perhaps lower in rev-vdW-DF2, r²SCAN+rVV10 and optB88-vdW. At 225 °C rev-vdW-DF2 favours solid C after Cu(acac)2, by 1.22 eV an atom. The model keeps such atoms on top, for another dose to remove, so a real film may be less pure, or that solid. At 525 °C in rev-vdW-DF2; 525 °C in optB88-vdW the deposit rises in step with the precursor's dose, though the precursor alone deposits almost nothing. That run has only the shared steps, and may crowd the precursor's own O, N or Si differently, so either result may be false. As the precursor lands, a ligand already lets go of much of its hold on the metal, so its binding includes that, and its first barriers aren't those of the whole molecule. Whether a search finds such a form is partly chance, and can make similar precursors' binding differ by over 2 eV. The precursor's carbon has no sink in the model's main runs, so any that stays shuts the face, and limits the growth by assumption. A lack of deposition by the precursor alone, or a window's upper end, is therefore no sign that it's stable. In the other limit, if its carbon can also become graphite with no barrier, which may be too easy, the precursor alone first goes on depositing at 450 °C in rev-vdW-DF2. Only bare C atoms and chains become graphite, so any other fragments can jam the face, and delay that by over 100 K. At 400 °C in r²SCAN+rVV10 the cycles don't settle, but swing, and their mean is given. Such swings need the model's uniform layer, and may not be real.", "rev-vdW-DF2": 323.0, "r²SCAN+rVV10": 323.0, "optB88-vdW": 323.0}, {"member": "Cu(dmap)2", "note": "None up to 923 K in RPBE. Perhaps lower in rev-vdW-DF2, r²SCAN+rVV10 and optB88-vdW. Published ALD with this precursor runs at 80 to 175 °C, so any deposition by itself there, and the unlimited growth that follows from it, are probably false. As the precursor lands, a ligand already lets go of much of its hold on the metal, so its binding includes that, and its first barriers aren't those of the whole molecule. Whether a search finds such a form is partly chance, and can make similar precursors' binding differ by over 2 eV. The precursor's carbon has no sink in the model's main runs, so any that stays shuts the face, and limits the growth by assumption. A lack of deposition by the precursor alone, or a window's upper end, is therefore no sign that it's stable. In the other limit, if its carbon can also become graphite with no barrier, which may be too easy, the precursor alone first goes on depositing at 50 °C in rev-vdW-DF2. Only bare C atoms and chains become graphite, so any other fragments can jam the face, and delay that by over 100 K.", "rev-vdW-DF2": 323.0, "r²SCAN+rVV10": 323.0, "optB88-vdW": 323.0}, {"member": "Cu(hfac)(cod)", "note": "None up to 923 K in RPBE. Perhaps lower in rev-vdW-DF2, r²SCAN+rVV10 and optB88-vdW. The model keeps such atoms on top, for another dose to remove, so a real film may be less pure, or that solid. As the precursor lands, a ligand already lets go of much of its hold on the metal, so its binding includes that, and its first barriers aren't those of the whole molecule. Whether a search finds such a form is partly chance, and can make similar precursors' binding differ by over 2 eV. The precursor's carbon has no sink in the model's main runs, so any that stays shuts the face, and limits the growth by assumption. A lack of deposition by the precursor alone, or a window's upper end, is therefore no sign that it's stable. In the other limit, if its carbon can also become graphite with no barrier, which may be too easy, the precursor alone first goes on depositing at 50 °C in rev-vdW-DF2. Only bare C atoms and chains become graphite, so any other fragments can jam the face, and delay that by over 100 K. Only thresholds tell the two apart, so it may still rise in step with the dose.", "rev-vdW-DF2": 323.0, "r²SCAN+rVV10": 323.0, "optB88-vdW": 323.0}, {"member": "Cu(hfac)(vtms)", "note": "None up to 923 K in RPBE. Perhaps lower in rev-vdW-DF2 and optB88-vdW. At 250 °C rev-vdW-DF2 favours solid C after Cu(hfac)(vtms), by 1.82 eV an atom. The model keeps such atoms on top, for another dose to remove, so a real film may be less pure, or that solid. The precursor's carbon has no sink in the model's main runs, so any that stays shuts the face, and limits the growth by assumption. A lack of deposition by the precursor alone, or a window's upper end, is therefore no sign that it's stable. In the other limit, if its carbon can also become graphite with no barrier, which may be too easy, the precursor alone still stops up to 650 °C in rev-vdW-DF2. Other residues, or fragments that don't reach bare C, can still shut the face, so that is no sign of stability either.", "rev-vdW-DF2": 323.0, "r²SCAN+rVV10": 348.0, "optB88-vdW": 323.0}, {"member": "Cu(hfac)2", "note": "None up to 923 K in RPBE. Perhaps lower in rev-vdW-DF2, r²SCAN+rVV10 and optB88-vdW. At 250 °C rev-vdW-DF2 favours solid C after Cu(hfac)2, by 1.96 eV an atom. The model keeps such atoms on top, for another dose to remove, so a real film may be less pure, or that solid. As the precursor lands, a ligand already lets go of much of its hold on the metal, so its binding includes that, and its first barriers aren't those of the whole molecule. Whether a search finds such a form is partly chance, and can make similar precursors' binding differ by over 2 eV. The precursor's carbon has no sink in the model's main runs, so any that stays shuts the face, and limits the growth by assumption. A lack of deposition by the precursor alone, or a window's upper end, is therefore no sign that it's stable. In the other limit, if its carbon can also become graphite with no barrier, which may be too easy, the precursor alone still stops up to 650 °C in rev-vdW-DF2. Other residues, or fragments that don't reach bare C, can still shut the face, so that is no sign of stability either.", "rev-vdW-DF2": 323.0, "r²SCAN+rVV10": 323.0, "optB88-vdW": 323.0}, {"member": "[Cu(Me-amd)]2", "note": "Perhaps lower in rev-vdW-DF2, r²SCAN+rVV10 and optB88-vdW. As the precursor lands, a ligand already lets go of much of its hold on the metal, so its binding includes that, and its first barriers aren't those of the whole molecule. Whether a search finds such a form is partly chance, and can make similar precursors' binding differ by over 2 eV. The precursor's carbon has no sink in the model's main runs, so any that stays shuts the face, and limits the growth by assumption. A lack of deposition by the precursor alone, or a window's upper end, is therefore no sign that it's stable. In the other limit, if its carbon can also become graphite with no barrier, which may be too easy, the precursor alone first goes on depositing at 125 °C in rev-vdW-DF2. Only bare C atoms and chains become graphite, so any other fragments can jam the face, and delay that by over 100 K.", "rev-vdW-DF2": 323.0, "r²SCAN+rVV10": 323.0, "optB88-vdW": 323.0, "RPBE": 698.0}, {"member": "[Cu(iPr-amd)]2", "note": "None up to 923 K in RPBE. Perhaps lower in rev-vdW-DF2, r²SCAN+rVV10 and optB88-vdW. As the precursor lands, a ligand already lets go of much of its hold on the metal, so its binding includes that, and its first barriers aren't those of the whole molecule. Whether a search finds such a form is partly chance, and can make similar precursors' binding differ by over 2 eV. The precursor's carbon has no sink in the model's main runs, so any that stays shuts the face, and limits the growth by assumption. A lack of deposition by the precursor alone, or a window's upper end, is therefore no sign that it's stable. In the other limit, if its carbon can also become graphite with no barrier, which may be too easy, the precursor alone first goes on depositing at 50 °C in rev-vdW-DF2. Only bare C atoms and chains become graphite, so any other fragments can jam the face, and delay that by over 100 K.", "rev-vdW-DF2": 323.0, "r²SCAN+rVV10": 323.0, "optB88-vdW": 323.0}, {"member": "[CuCl]3", "note": "None up to 923 K in RPBE. With shared crowding, 523 K. For this halide the functionals may err downhill. rev-vdW-DF2's enthalpy of 1/4 [CuCl]4(g) → Cu(s) + 1/2 Cl2(g) at 25 °C is 0.72 eV, 28% under ωB97M-V's 1.00 (which uses the metal's measured sublimation), and optB88-vdW's is near it. So their growth, above all by the precursor alone, may be false or begin too cold. In rev-vdW-DF2 CuCl's dose is over 10,000 times its vapour pressure at 50 °C, so it would probably just condense there. The model doesn't let it, so any growth there may be false.", "rev-vdW-DF2": 448.0, "r²SCAN+rVV10": 498.0, "optB88-vdW": 423.0}, {"member": "[CuI]3", "note": "For this halide the functionals may err downhill. rev-vdW-DF2's enthalpy of 1/4 [CuI]4(g) → Cu(s) + 1/2 I2(g) at 25 °C is 0.16 eV, 62% under ωB97M-V's 0.42 (which uses the metal's measured sublimation), and optB88-vdW's is near it. So their growth, above all by the precursor alone, may be false or begin too cold. In rev-vdW-DF2 CuI's dose is over 10,000 times its vapour pressure at 50 to 175 °C, so it would probably just condense there. The model doesn't let it, so any growth there may be false.", "rev-vdW-DF2": 573.0, "r²SCAN+rVV10": 648.0, "optB88-vdW": 573.0, "RPBE": 548.0}], "agreement": {"margin": 25.0, "all methods but RPBE": {"on_each_member's_sign": {"agree": 11, "disagree": 0}, "on_each_pair's_order": {"agree": 18, "disagree": 0, "too_close_to_tell": 37}}, "all methods": {"on_each_member's_sign": {"agree": 11, "disagree": 0}, "on_each_pair's_order": {"agree": 17, "disagree": 1, "too_close_to_tell": 37}}, "r²SCAN+rVV10 against rev-vdW-DF2": {"on_each_member's_sign": {"agree": 11, "disagree": 0}, "on_each_pair's_order": {"agree": 18, "disagree": 0, "too_close_to_tell": 37}, "mean_difference": 4.55, "mean_absolute_difference_as_percent_of_the_mean_size": 6.2, "mean_absolute_difference_in_changes_between_members_as_percent_of_their_mean_size": 56.1}, "optB88-vdW against rev-vdW-DF2": {"on_each_member's_sign": {"agree": 11, "disagree": 0}, "on_each_pair's_order": {"agree": 26, "disagree": 0, "too_close_to_tell": 29}, "mean_difference": -4.55, "mean_absolute_difference_as_percent_of_the_mean_size": 1.2, "mean_absolute_difference_in_changes_between_members_as_percent_of_their_mean_size": 11.0}, "RPBE against rev-vdW-DF2": {"on_each_member's_sign": {"agree": 2, "disagree": 0}, "on_each_pair's_order": {"agree": 0, "disagree": 1}, "mean_difference": 175.0, "mean_absolute_difference_as_percent_of_the_mean_size": 44.6, "mean_absolute_difference_in_changes_between_members_as_percent_of_their_mean_size": 160.0}}}, {"quantity": "the lowest temperature at which the precursor by itself goes on depositing its metal, or a carbide, nitride, oxide or phosphide of it, in K", "methods_and_checks": ["Our own mean-field simulations of thermal ALD on one face of the film, every 25 °C from 50 to 650 °C, with rate constants from plane-wave DFT: rev-vdW-DF2's structures and vibrations, and each functional's single points. Doses are 10 Pa of the precursor for 2 s and 100 Pa of each co-reactant for 10 s. optB88-vdW is close kin to rev-vdW-DF2, and RPBE has no dispersion, which can give a molecule a false barrier to landing. The model has only the film's own surface and buries free carbon only where a quantity says so, so it can miss the decomposition that ends a real window. It assumes that by-products never return, so that an uphill cycle can run, that a dose of Si or B limits itself, and that just one layer of a compound film can react in a cycle, and mixes freely. It also assumes that H and a co-reactant's own species don't crowd the precursor's, though in DFT's layers they do. Many windows rest on that, so a note gives rev-vdW-DF2's value with shared crowding where it differs. Each cycle has its own list of steps, whose choice can change a carbon-bearing precursor's growth hundreds of times, and decide whether there is any. A full layer can jam, since a step's products need their whole size in it, which can give a false lack of growth. Growth counts as the film's where it's near its composition, the precursor doesn't go on depositing with its residues, and no one foreign solid stays favoured, with over one atom a nm² of its foreign elements on the face, through all the doses (in unlimited growth, the precursor's) of the last cycle, or of most of the last ones where they swing. One usually is after some dose, so a real film may be impure. Growth doesn't count as self-limited where a longer dose of the precursor, or of a co-reactant with Al or Zn, was found to raise the deposit steeply, to several layers. All four functionals put every checked deposition from a halide, a carbonyl or RuO4 too far uphill, by about half of its enthalpy's mean size, so a lack of growth, or etching, may be false even where they agree. This model missed our pass mark against published processes (70% of each outcome right, and temperatures within 50 K, better than guessing their median and 75% in order). So did an earlier version, whose cases guided its changes. It ran at its own doses, on flat faces, and is fitted to no case, but wasn't built blind to any. Growth counted, self-limited or not, at any temperature that the paper tried, unless one foreign solid stayed favoured. The figures are rev-vdW-DF2's. Its new cases are too few for a pass. Of 6 processes that grew the metal, it grew it in 3, but all of those are just old cases with one more dose. In 6 that grew an oxide or a nitride, it grew no metal, but nothing else either. For 7 precursors, its temperatures of decomposition were a mean 219 K from the published ones (42% of the absolute temperature; +162 K with its sign), or 120 K (23%; +40 K) if their carbon can become graphite, against 85 K for guessing their median. Many of the published ones are only upper bounds, and one is disputed. On the old cases, which are no test of the changes, it grew the metal in 19 of the 24 that did (RPBE in 4, and rev-vdW-DF2 in 2 if every adsorbate crowds every other), and wrongly in 3 of the 11 that didn't. It was off by 78 K (16%; +58 K) in 18 lowest reported temperatures of growth, against 47 K for guessing, and by 267 K (50%; +255 K) in 8 of decomposition, or 126 K (24%; +37 K) with graphite, against 86 K. Temperatures outside 50 to 650 °C count as those ends, and without graphite 9 of the 15 precursors didn't decompose below 650 °C. Most of the processes that grew the metal burn the ligands of Ru, Rh or Ir, and none confirms the model's growth from a chloride, or of a silicide or an aluminide. The model also missed our pass mark on published processes for Co, Cu, Ni, Pt, W and four nitrides, with no silicide or aluminide among them. They were listed beforehand, but the model was then changed after runs on closely related cycles, and a few weren't calculated. In rev-vdW-DF2 it grew the metal in 13 of 15 that did (7 if every adsorbate crowds every other, and 4 in RPBE), though two of those were only a Cu precursor's own decomposition. The count stayed at 13 until more of nitrogen's steps were added, which made it 14, but that came after these results had been seen, so the gain is no test. It grew the metal in just 2 of 12 more that had been set aside as poorer tests. It grew a conducting nitride in 2 of 10 that did, and only from 450 °C. Of 28 that gave an oxide, another nitride or nothing, it wrongly grew the conductor in 11 (4 with that crowding), and nothing in 14. With O₂ or O₃ as the only co-reactant, all 12 processes of Co, Cu, Ni and W really gave oxides, but it gave the metal in 7. It was off by a mean 122 K (23% of the absolute temperature; +89 K with its sign) in 11 lowest reported temperatures of growth, most of all on the nitrides, against 79 K for guessing their median. In 11 temperatures of decomposition, many only bounds and none on Cu or Ni, it was off by 264 K (51%; +264 K), or 135 K (26%; +84 K) with graphite, against 66 K. Those figures count as 650 °C the 2 that didn't grow below that, and the 7 that didn't decompose (1 with graphite)."], "members": [{"member": "Cu(P(CH3)3)(acac)", "note": "No temperature can be given in RPBE. Perhaps lower in rev-vdW-DF2, r²SCAN+rVV10 and optB88-vdW. The precursor's carbon has no sink in the model's main runs, so any that stays shuts the face, and limits the growth by assumption. A lack of deposition by the precursor alone, or a window's upper end, is therefore no sign that it's stable. In the other limit, if its carbon can also become graphite with no barrier, which may be too easy, the precursor alone first goes on depositing at 50 °C in rev-vdW-DF2. Only bare C atoms and chains become graphite, so any other fragments can jam the face, and delay that by over 100 K.", "rev-vdW-DF2": 323.0, "r²SCAN+rVV10": 323.0, "optB88-vdW": 323.0}, {"member": "Cu(P(CH3)3)Cp", "note": "No temperature can be given in rev-vdW-DF2, r²SCAN+rVV10, optB88-vdW and RPBE. As the precursor lands, a ligand already lets go of much of its hold on the metal, so its binding includes that, and its first barriers aren't those of the whole molecule. Whether a search finds such a form is partly chance, and can make similar precursors' binding differ by over 2 eV. The precursor's carbon has no sink in the model's main runs, so any that stays shuts the face, and limits the growth by assumption. A lack of deposition by the precursor alone, or a window's upper end, is therefore no sign that it's stable. In the other limit, if its carbon can also become graphite with no barrier, which may be too easy, the precursor alone first goes on depositing at 400 °C in rev-vdW-DF2. Only bare C atoms and chains become graphite, so any other fragments can jam the face, and delay that by over 100 K."}, {"member": "Cu(acac)2", "note": "No temperature can be given in RPBE. With shared crowding, none. At 525 °C in rev-vdW-DF2; 525 °C in optB88-vdW the deposit rises in step with the precursor's dose, though the precursor alone deposits almost nothing. That run has only the shared steps, and may crowd the precursor's own O, N or Si differently, so either result may be false. As the precursor lands, a ligand already lets go of much of its hold on the metal, so its binding includes that, and its first barriers aren't those of the whole molecule. Whether a search finds such a form is partly chance, and can make similar precursors' binding differ by over 2 eV. The precursor's carbon has no sink in the model's main runs, so any that stays shuts the face, and limits the growth by assumption. A lack of deposition by the precursor alone, or a window's upper end, is therefore no sign that it's stable. In the other limit, if its carbon can also become graphite with no barrier, which may be too easy, the precursor alone first goes on depositing at 450 °C in rev-vdW-DF2. Only bare C atoms and chains become graphite, so any other fragments can jam the face, and delay that by over 100 K.", "rev-vdW-DF2": 923.0, "r²SCAN+rVV10": 923.0, "optB88-vdW": 923.0}, {"member": "Cu(dmap)2", "note": "No temperature can be given in RPBE. Perhaps lower in rev-vdW-DF2, r²SCAN+rVV10 and optB88-vdW. Published ALD with this precursor runs at 80 to 175 °C, so any deposition by itself there, and the unlimited growth that follows from it, are probably false. As the precursor lands, a ligand already lets go of much of its hold on the metal, so its binding includes that, and its first barriers aren't those of the whole molecule. Whether a search finds such a form is partly chance, and can make similar precursors' binding differ by over 2 eV. The precursor's carbon has no sink in the model's main runs, so any that stays shuts the face, and limits the growth by assumption. A lack of deposition by the precursor alone, or a window's upper end, is therefore no sign that it's stable. In the other limit, if its carbon can also become graphite with no barrier, which may be too easy, the precursor alone first goes on depositing at 50 °C in rev-vdW-DF2. Only bare C atoms and chains become graphite, so any other fragments can jam the face, and delay that by over 100 K.", "rev-vdW-DF2": 323.0, "r²SCAN+rVV10": 323.0, "optB88-vdW": 323.0}, {"member": "Cu(hfac)(cod)", "note": "No temperature can be given in RPBE. Perhaps lower in rev-vdW-DF2, r²SCAN+rVV10 and optB88-vdW. As the precursor lands, a ligand already lets go of much of its hold on the metal, so its binding includes that, and its first barriers aren't those of the whole molecule. Whether a search finds such a form is partly chance, and can make similar precursors' binding differ by over 2 eV. The precursor's carbon has no sink in the model's main runs, so any that stays shuts the face, and limits the growth by assumption. A lack of deposition by the precursor alone, or a window's upper end, is therefore no sign that it's stable. In the other limit, if its carbon can also become graphite with no barrier, which may be too easy, the precursor alone first goes on depositing at 50 °C in rev-vdW-DF2. Only bare C atoms and chains become graphite, so any other fragments can jam the face, and delay that by over 100 K.", "rev-vdW-DF2": 323.0, "r²SCAN+rVV10": 323.0, "optB88-vdW": 323.0}, {"member": "Cu(hfac)(vtms)", "note": "No temperature can be given in rev-vdW-DF2, r²SCAN+rVV10, optB88-vdW and RPBE. The precursor's carbon has no sink in the model's main runs, so any that stays shuts the face, and limits the growth by assumption. A lack of deposition by the precursor alone, or a window's upper end, is therefore no sign that it's stable. In the other limit, if its carbon can also become graphite with no barrier, which may be too easy, the precursor alone still stops up to 650 °C in rev-vdW-DF2. Other residues, or fragments that don't reach bare C, can still shut the face, so that is no sign of stability either."}, {"member": "Cu(hfac)2", "note": "No temperature can be given in rev-vdW-DF2, r²SCAN+rVV10, optB88-vdW and RPBE. As the precursor lands, a ligand already lets go of much of its hold on the metal, so its binding includes that, and its first barriers aren't those of the whole molecule. Whether a search finds such a form is partly chance, and can make similar precursors' binding differ by over 2 eV. The precursor's carbon has no sink in the model's main runs, so any that stays shuts the face, and limits the growth by assumption. A lack of deposition by the precursor alone, or a window's upper end, is therefore no sign that it's stable. In the other limit, if its carbon can also become graphite with no barrier, which may be too easy, the precursor alone still stops up to 650 °C in rev-vdW-DF2. Other residues, or fragments that don't reach bare C, can still shut the face, so that is no sign of stability either."}, {"member": "[Cu(Me-amd)]2", "note": "As the precursor lands, a ligand already lets go of much of its hold on the metal, so its binding includes that, and its first barriers aren't those of the whole molecule. Whether a search finds such a form is partly chance, and can make similar precursors' binding differ by over 2 eV. The precursor's carbon has no sink in the model's main runs, so any that stays shuts the face, and limits the growth by assumption. A lack of deposition by the precursor alone, or a window's upper end, is therefore no sign that it's stable. In the other limit, if its carbon can also become graphite with no barrier, which may be too easy, the precursor alone first goes on depositing at 125 °C in rev-vdW-DF2. Only bare C atoms and chains become graphite, so any other fragments can jam the face, and delay that by over 100 K.", "rev-vdW-DF2": 398.0, "r²SCAN+rVV10": 348.0, "optB88-vdW": 398.0, "RPBE": 698.0}, {"member": "[Cu(iPr-amd)]2", "note": "No temperature can be given in RPBE. Perhaps lower in rev-vdW-DF2, r²SCAN+rVV10 and optB88-vdW. As the precursor lands, a ligand already lets go of much of its hold on the metal, so its binding includes that, and its first barriers aren't those of the whole molecule. Whether a search finds such a form is partly chance, and can make similar precursors' binding differ by over 2 eV. The precursor's carbon has no sink in the model's main runs, so any that stays shuts the face, and limits the growth by assumption. A lack of deposition by the precursor alone, or a window's upper end, is therefore no sign that it's stable. In the other limit, if its carbon can also become graphite with no barrier, which may be too easy, the precursor alone first goes on depositing at 50 °C in rev-vdW-DF2. Only bare C atoms and chains become graphite, so any other fragments can jam the face, and delay that by over 100 K.", "rev-vdW-DF2": 323.0, "r²SCAN+rVV10": 323.0, "optB88-vdW": 323.0}, {"member": "[CuCl]3", "note": "None up to 923 K in RPBE. For this halide the functionals may err downhill. rev-vdW-DF2's enthalpy of 1/4 [CuCl]4(g) → Cu(s) + 1/2 Cl2(g) at 25 °C is 0.72 eV, 28% under ωB97M-V's 1.00 (which uses the metal's measured sublimation), and optB88-vdW's is near it. So their growth, above all by the precursor alone, may be false or begin too cold. In rev-vdW-DF2 CuCl's dose is over 10,000 times its vapour pressure at 50 °C, so it would probably just condense there. The model doesn't let it, so any growth there may be false.", "rev-vdW-DF2": 773.0, "r²SCAN+rVV10": 798.0, "optB88-vdW": 798.0}, {"member": "[CuI]3", "note": "For this halide the functionals may err downhill. rev-vdW-DF2's enthalpy of 1/4 [CuI]4(g) → Cu(s) + 1/2 I2(g) at 25 °C is 0.16 eV, 62% under ωB97M-V's 0.42 (which uses the metal's measured sublimation), and optB88-vdW's is near it. So their growth, above all by the precursor alone, may be false or begin too cold. In rev-vdW-DF2 CuI's dose is over 10,000 times its vapour pressure at 50 to 175 °C, so it would probably just condense there. The model doesn't let it, so any growth there may be false.", "rev-vdW-DF2": 598.0, "r²SCAN+rVV10": 673.0, "optB88-vdW": 598.0, "RPBE": 548.0}], "agreement": {"margin": 25.0, "all methods but RPBE": {"on_each_member's_sign": {"agree": 8, "disagree": 0}, "on_each_pair's_order": {"agree": 18, "disagree": 0, "too_close_to_tell": 10}}, "all methods": {"on_each_member's_sign": {"agree": 8, "disagree": 0}, "on_each_pair's_order": {"agree": 17, "disagree": 1, "too_close_to_tell": 10}}, "r²SCAN+rVV10 against rev-vdW-DF2": {"on_each_member's_sign": {"agree": 8, "disagree": 0}, "on_each_pair's_order": {"agree": 18, "disagree": 0, "too_close_to_tell": 10}, "mean_difference": 6.25, "mean_absolute_difference_as_percent_of_the_mean_size": 3.8, "mean_absolute_difference_in_changes_between_members_as_percent_of_their_mean_size": 13.6}, "optB88-vdW against rev-vdW-DF2": {"on_each_member's_sign": {"agree": 8, "disagree": 0}, "on_each_pair's_order": {"agree": 22, "disagree": 0, "too_close_to_tell": 6}, "mean_difference": 3.12, "mean_absolute_difference_as_percent_of_the_mean_size": 0.6, "mean_absolute_difference_in_changes_between_members_as_percent_of_their_mean_size": 2.4}, "RPBE against rev-vdW-DF2": {"on_each_member's_sign": {"agree": 2, "disagree": 0}, "on_each_pair's_order": {"agree": 0, "disagree": 1}, "mean_difference": 125.0, "mean_absolute_difference_as_percent_of_the_mean_size": 35.1, "mean_absolute_difference_in_changes_between_members_as_percent_of_their_mean_size": 175.0}}}, {"quantity": "the lowest temperature at which one dose of the precursor by itself leaves a C atom a nm² in broken ligands, in K", "methods_and_checks": ["Our own mean-field simulations of thermal ALD on one face of the film, every 25 °C from 50 to 650 °C, with rate constants from plane-wave DFT: rev-vdW-DF2's structures and vibrations, and each functional's single points. Doses are 10 Pa of the precursor for 2 s and 100 Pa of each co-reactant for 10 s. optB88-vdW is close kin to rev-vdW-DF2, and RPBE has no dispersion, which can give a molecule a false barrier to landing. The model has only the film's own surface and buries free carbon only where a quantity says so, so it can miss the decomposition that ends a real window. It assumes that by-products never return, so that an uphill cycle can run, that a dose of Si or B limits itself, and that just one layer of a compound film can react in a cycle, and mixes freely. It also assumes that H and a co-reactant's own species don't crowd the precursor's, though in DFT's layers they do. Many windows rest on that, so a note gives rev-vdW-DF2's value with shared crowding where it differs. Each cycle has its own list of steps, whose choice can change a carbon-bearing precursor's growth hundreds of times, and decide whether there is any. A full layer can jam, since a step's products need their whole size in it, which can give a false lack of growth. Growth counts as the film's where it's near its composition, the precursor doesn't go on depositing with its residues, and no one foreign solid stays favoured, with over one atom a nm² of its foreign elements on the face, through all the doses (in unlimited growth, the precursor's) of the last cycle, or of most of the last ones where they swing. One usually is after some dose, so a real film may be impure. Growth doesn't count as self-limited where a longer dose of the precursor, or of a co-reactant with Al or Zn, was found to raise the deposit steeply, to several layers. All four functionals put every checked deposition from a halide, a carbonyl or RuO4 too far uphill, by about half of its enthalpy's mean size, so a lack of growth, or etching, may be false even where they agree. This model missed our pass mark against published processes (70% of each outcome right, and temperatures within 50 K, better than guessing their median and 75% in order). So did an earlier version, whose cases guided its changes. It ran at its own doses, on flat faces, and is fitted to no case, but wasn't built blind to any. Growth counted, self-limited or not, at any temperature that the paper tried, unless one foreign solid stayed favoured. The figures are rev-vdW-DF2's. Its new cases are too few for a pass. Of 6 processes that grew the metal, it grew it in 3, but all of those are just old cases with one more dose. In 6 that grew an oxide or a nitride, it grew no metal, but nothing else either. For 7 precursors, its temperatures of decomposition were a mean 219 K from the published ones (42% of the absolute temperature; +162 K with its sign), or 120 K (23%; +40 K) if their carbon can become graphite, against 85 K for guessing their median. Many of the published ones are only upper bounds, and one is disputed. On the old cases, which are no test of the changes, it grew the metal in 19 of the 24 that did (RPBE in 4, and rev-vdW-DF2 in 2 if every adsorbate crowds every other), and wrongly in 3 of the 11 that didn't. It was off by 78 K (16%; +58 K) in 18 lowest reported temperatures of growth, against 47 K for guessing, and by 267 K (50%; +255 K) in 8 of decomposition, or 126 K (24%; +37 K) with graphite, against 86 K. Temperatures outside 50 to 650 °C count as those ends, and without graphite 9 of the 15 precursors didn't decompose below 650 °C. Most of the processes that grew the metal burn the ligands of Ru, Rh or Ir, and none confirms the model's growth from a chloride, or of a silicide or an aluminide. The model also missed our pass mark on published processes for Co, Cu, Ni, Pt, W and four nitrides, with no silicide or aluminide among them. They were listed beforehand, but the model was then changed after runs on closely related cycles, and a few weren't calculated. In rev-vdW-DF2 it grew the metal in 13 of 15 that did (7 if every adsorbate crowds every other, and 4 in RPBE), though two of those were only a Cu precursor's own decomposition. The count stayed at 13 until more of nitrogen's steps were added, which made it 14, but that came after these results had been seen, so the gain is no test. It grew the metal in just 2 of 12 more that had been set aside as poorer tests. It grew a conducting nitride in 2 of 10 that did, and only from 450 °C. Of 28 that gave an oxide, another nitride or nothing, it wrongly grew the conductor in 11 (4 with that crowding), and nothing in 14. With O₂ or O₃ as the only co-reactant, all 12 processes of Co, Cu, Ni and W really gave oxides, but it gave the metal in 7. It was off by a mean 122 K (23% of the absolute temperature; +89 K with its sign) in 11 lowest reported temperatures of growth, most of all on the nitrides, against 79 K for guessing their median. In 11 temperatures of decomposition, many only bounds and none on Cu or Ni, it was off by 264 K (51%; +264 K), or 135 K (26%; +84 K) with graphite, against 66 K. Those figures count as 650 °C the 2 that didn't grow below that, and the 7 that didn't decompose (1 with graphite)."], "members": [{"member": "Cu(P(CH3)3)(acac)", "note": "None up to 923 K in RPBE. Perhaps lower in r²SCAN+rVV10. The precursor's carbon has no sink in the model's main runs, so any that stays shuts the face, and limits the growth by assumption. A lack of deposition by the precursor alone, or a window's upper end, is therefore no sign that it's stable. In the other limit, if its carbon can also become graphite with no barrier, which may be too easy, the precursor alone first goes on depositing at 50 °C in rev-vdW-DF2. Only bare C atoms and chains become graphite, so any other fragments can jam the face, and delay that by over 100 K.", "rev-vdW-DF2": 398.0, "r²SCAN+rVV10": 323.0, "optB88-vdW": 448.0}, {"member": "Cu(P(CH3)3)Cp", "note": "None up to 923 K in RPBE. With shared crowding, 623 K. As the precursor lands, a ligand already lets go of much of its hold on the metal, so its binding includes that, and its first barriers aren't those of the whole molecule. Whether a search finds such a form is partly chance, and can make similar precursors' binding differ by over 2 eV. The precursor's carbon has no sink in the model's main runs, so any that stays shuts the face, and limits the growth by assumption. A lack of deposition by the precursor alone, or a window's upper end, is therefore no sign that it's stable. In the other limit, if its carbon can also become graphite with no barrier, which may be too easy, the precursor alone first goes on depositing at 400 °C in rev-vdW-DF2. Only bare C atoms and chains become graphite, so any other fragments can jam the face, and delay that by over 100 K.", "rev-vdW-DF2": 598.0, "r²SCAN+rVV10": 598.0, "optB88-vdW": 623.0}, {"member": "Cu(acac)2", "note": "None up to 923 K in RPBE. Perhaps lower in r²SCAN+rVV10. At 525 °C in rev-vdW-DF2; 525 °C in optB88-vdW the deposit rises in step with the precursor's dose, though the precursor alone deposits almost nothing. That run has only the shared steps, and may crowd the precursor's own O, N or Si differently, so either result may be false. As the precursor lands, a ligand already lets go of much of its hold on the metal, so its binding includes that, and its first barriers aren't those of the whole molecule. Whether a search finds such a form is partly chance, and can make similar precursors' binding differ by over 2 eV. The precursor's carbon has no sink in the model's main runs, so any that stays shuts the face, and limits the growth by assumption. A lack of deposition by the precursor alone, or a window's upper end, is therefore no sign that it's stable. In the other limit, if its carbon can also become graphite with no barrier, which may be too easy, the precursor alone first goes on depositing at 450 °C in rev-vdW-DF2. Only bare C atoms and chains become graphite, so any other fragments can jam the face, and delay that by over 100 K.", "rev-vdW-DF2": 398.0, "r²SCAN+rVV10": 323.0, "optB88-vdW": 448.0}, {"member": "Cu(dmap)2", "note": "None up to 923 K in rev-vdW-DF2, optB88-vdW and RPBE. Published ALD with this precursor runs at 80 to 175 °C, so any deposition by itself there, and the unlimited growth that follows from it, are probably false. As the precursor lands, a ligand already lets go of much of its hold on the metal, so its binding includes that, and its first barriers aren't those of the whole molecule. Whether a search finds such a form is partly chance, and can make similar precursors' binding differ by over 2 eV. The precursor's carbon has no sink in the model's main runs, so any that stays shuts the face, and limits the growth by assumption. A lack of deposition by the precursor alone, or a window's upper end, is therefore no sign that it's stable. In the other limit, if its carbon can also become graphite with no barrier, which may be too easy, the precursor alone first goes on depositing at 50 °C in rev-vdW-DF2. Only bare C atoms and chains become graphite, so any other fragments can jam the face, and delay that by over 100 K.", "r²SCAN+rVV10": 698.0}, {"member": "Cu(hfac)(cod)", "note": "None up to 923 K in RPBE. As the precursor lands, a ligand already lets go of much of its hold on the metal, so its binding includes that, and its first barriers aren't those of the whole molecule. Whether a search finds such a form is partly chance, and can make similar precursors' binding differ by over 2 eV. The precursor's carbon has no sink in the model's main runs, so any that stays shuts the face, and limits the growth by assumption. A lack of deposition by the precursor alone, or a window's upper end, is therefore no sign that it's stable. In the other limit, if its carbon can also become graphite with no barrier, which may be too easy, the precursor alone first goes on depositing at 50 °C in rev-vdW-DF2. Only bare C atoms and chains become graphite, so any other fragments can jam the face, and delay that by over 100 K.", "rev-vdW-DF2": 373.0, "r²SCAN+rVV10": 348.0, "optB88-vdW": 398.0}, {"member": "Cu(hfac)(vtms)", "note": "None up to 923 K in RPBE. The precursor's carbon has no sink in the model's main runs, so any that stays shuts the face, and limits the growth by assumption. A lack of deposition by the precursor alone, or a window's upper end, is therefore no sign that it's stable. In the other limit, if its carbon can also become graphite with no barrier, which may be too easy, the precursor alone still stops up to 650 °C in rev-vdW-DF2. Other residues, or fragments that don't reach bare C, can still shut the face, so that is no sign of stability either.", "rev-vdW-DF2": 373.0, "r²SCAN+rVV10": 348.0, "optB88-vdW": 398.0}, {"member": "Cu(hfac)2", "note": "None up to 923 K in RPBE. As the precursor lands, a ligand already lets go of much of its hold on the metal, so its binding includes that, and its first barriers aren't those of the whole molecule. Whether a search finds such a form is partly chance, and can make similar precursors' binding differ by over 2 eV. The precursor's carbon has no sink in the model's main runs, so any that stays shuts the face, and limits the growth by assumption. A lack of deposition by the precursor alone, or a window's upper end, is therefore no sign that it's stable. In the other limit, if its carbon can also become graphite with no barrier, which may be too easy, the precursor alone still stops up to 650 °C in rev-vdW-DF2. Other residues, or fragments that don't reach bare C, can still shut the face, so that is no sign of stability either.", "rev-vdW-DF2": 373.0, "r²SCAN+rVV10": 373.0, "optB88-vdW": 398.0}, {"member": "[Cu(Me-amd)]2", "note": "None up to 923 K in RPBE. As the precursor lands, a ligand already lets go of much of its hold on the metal, so its binding includes that, and its first barriers aren't those of the whole molecule. Whether a search finds such a form is partly chance, and can make similar precursors' binding differ by over 2 eV. The precursor's carbon has no sink in the model's main runs, so any that stays shuts the face, and limits the growth by assumption. A lack of deposition by the precursor alone, or a window's upper end, is therefore no sign that it's stable. In the other limit, if its carbon can also become graphite with no barrier, which may be too easy, the precursor alone first goes on depositing at 125 °C in rev-vdW-DF2. Only bare C atoms and chains become graphite, so any other fragments can jam the face, and delay that by over 100 K.", "rev-vdW-DF2": 398.0, "r²SCAN+rVV10": 423.0, "optB88-vdW": 698.0}, {"member": "[Cu(iPr-amd)]2", "note": "Perhaps lower in rev-vdW-DF2 and r²SCAN+rVV10. As the precursor lands, a ligand already lets go of much of its hold on the metal, so its binding includes that, and its first barriers aren't those of the whole molecule. Whether a search finds such a form is partly chance, and can make similar precursors' binding differ by over 2 eV. The precursor's carbon has no sink in the model's main runs, so any that stays shuts the face, and limits the growth by assumption. A lack of deposition by the precursor alone, or a window's upper end, is therefore no sign that it's stable. In the other limit, if its carbon can also become graphite with no barrier, which may be too easy, the precursor alone first goes on depositing at 50 °C in rev-vdW-DF2. Only bare C atoms and chains become graphite, so any other fragments can jam the face, and delay that by over 100 K.", "rev-vdW-DF2": 323.0, "r²SCAN+rVV10": 323.0, "optB88-vdW": 348.0, "RPBE": 723.0}], "agreement": {"margin": 25.0, "all methods but RPBE": {"on_each_member's_sign": {"agree": 8, "disagree": 0}, "on_each_pair's_order": {"agree": 8, "disagree": 3, "too_close_to_tell": 17}}, "all methods": {"on_each_member's_sign": {"agree": 8, "disagree": 0}, "on_each_pair's_order": {"agree": 8, "disagree": 3, "too_close_to_tell": 17}}, "rev-vdW-DF2 against r²SCAN+rVV10": {"on_each_member's_sign": {"agree": 8, "disagree": 0}, "on_each_pair's_order": {"agree": 9, "disagree": 0, "too_close_to_tell": 19}, "mean_difference": 21.9, "mean_absolute_difference_as_percent_of_the_mean_size": 7.4, "mean_absolute_difference_in_changes_between_members_as_percent_of_their_mean_size": 45.6}, "optB88-vdW against r²SCAN+rVV10": {"on_each_member's_sign": {"agree": 8, "disagree": 0}, "on_each_pair's_order": {"agree": 13, "disagree": 3, "too_close_to_tell": 12}, "mean_difference": 87.5, "mean_absolute_difference_as_percent_of_the_mean_size": 22.9, "mean_absolute_difference_in_changes_between_members_as_percent_of_their_mean_size": 99.0}}}, {"quantity": "the lowest temperature at which the precursor by itself goes on depositing if its carbon can also become graphite with no barrier, in K", "methods_and_checks": ["Our own mean-field simulations of thermal ALD on one face of the film, every 25 °C from 50 to 650 °C, with rate constants from plane-wave DFT: rev-vdW-DF2's structures and vibrations, and each functional's single points. Doses are 10 Pa of the precursor for 2 s and 100 Pa of each co-reactant for 10 s. optB88-vdW is close kin to rev-vdW-DF2, and RPBE has no dispersion, which can give a molecule a false barrier to landing. The model has only the film's own surface and buries free carbon only where a quantity says so, so it can miss the decomposition that ends a real window. It assumes that by-products never return, so that an uphill cycle can run, that a dose of Si or B limits itself, and that just one layer of a compound film can react in a cycle, and mixes freely. It also assumes that H and a co-reactant's own species don't crowd the precursor's, though in DFT's layers they do. Many windows rest on that, so a note gives rev-vdW-DF2's value with shared crowding where it differs. Each cycle has its own list of steps, whose choice can change a carbon-bearing precursor's growth hundreds of times, and decide whether there is any. A full layer can jam, since a step's products need their whole size in it, which can give a false lack of growth. Growth counts as the film's where it's near its composition, the precursor doesn't go on depositing with its residues, and no one foreign solid stays favoured, with over one atom a nm² of its foreign elements on the face, through all the doses (in unlimited growth, the precursor's) of the last cycle, or of most of the last ones where they swing. One usually is after some dose, so a real film may be impure. Growth doesn't count as self-limited where a longer dose of the precursor, or of a co-reactant with Al or Zn, was found to raise the deposit steeply, to several layers. All four functionals put every checked deposition from a halide, a carbonyl or RuO4 too far uphill, by about half of its enthalpy's mean size, so a lack of growth, or etching, may be false even where they agree. This model missed our pass mark against published processes (70% of each outcome right, and temperatures within 50 K, better than guessing their median and 75% in order). So did an earlier version, whose cases guided its changes. It ran at its own doses, on flat faces, and is fitted to no case, but wasn't built blind to any. Growth counted, self-limited or not, at any temperature that the paper tried, unless one foreign solid stayed favoured. The figures are rev-vdW-DF2's. Its new cases are too few for a pass. Of 6 processes that grew the metal, it grew it in 3, but all of those are just old cases with one more dose. In 6 that grew an oxide or a nitride, it grew no metal, but nothing else either. For 7 precursors, its temperatures of decomposition were a mean 219 K from the published ones (42% of the absolute temperature; +162 K with its sign), or 120 K (23%; +40 K) if their carbon can become graphite, against 85 K for guessing their median. Many of the published ones are only upper bounds, and one is disputed. On the old cases, which are no test of the changes, it grew the metal in 19 of the 24 that did (RPBE in 4, and rev-vdW-DF2 in 2 if every adsorbate crowds every other), and wrongly in 3 of the 11 that didn't. It was off by 78 K (16%; +58 K) in 18 lowest reported temperatures of growth, against 47 K for guessing, and by 267 K (50%; +255 K) in 8 of decomposition, or 126 K (24%; +37 K) with graphite, against 86 K. Temperatures outside 50 to 650 °C count as those ends, and without graphite 9 of the 15 precursors didn't decompose below 650 °C. Most of the processes that grew the metal burn the ligands of Ru, Rh or Ir, and none confirms the model's growth from a chloride, or of a silicide or an aluminide. The model also missed our pass mark on published processes for Co, Cu, Ni, Pt, W and four nitrides, with no silicide or aluminide among them. They were listed beforehand, but the model was then changed after runs on closely related cycles, and a few weren't calculated. In rev-vdW-DF2 it grew the metal in 13 of 15 that did (7 if every adsorbate crowds every other, and 4 in RPBE), though two of those were only a Cu precursor's own decomposition. The count stayed at 13 until more of nitrogen's steps were added, which made it 14, but that came after these results had been seen, so the gain is no test. It grew the metal in just 2 of 12 more that had been set aside as poorer tests. It grew a conducting nitride in 2 of 10 that did, and only from 450 °C. Of 28 that gave an oxide, another nitride or nothing, it wrongly grew the conductor in 11 (4 with that crowding), and nothing in 14. With O₂ or O₃ as the only co-reactant, all 12 processes of Co, Cu, Ni and W really gave oxides, but it gave the metal in 7. It was off by a mean 122 K (23% of the absolute temperature; +89 K with its sign) in 11 lowest reported temperatures of growth, most of all on the nitrides, against 79 K for guessing their median. In 11 temperatures of decomposition, many only bounds and none on Cu or Ni, it was off by 264 K (51%; +264 K), or 135 K (26%; +84 K) with graphite, against 66 K. Those figures count as 650 °C the 2 that didn't grow below that, and the 7 that didn't decompose (1 with graphite)."], "members": [{"member": "Cu(P(CH3)3)(acac)", "note": "No temperature can be given in RPBE. Perhaps lower in rev-vdW-DF2, r²SCAN+rVV10 and optB88-vdW. The precursor's carbon has no sink in the model's main runs, so any that stays shuts the face, and limits the growth by assumption. A lack of deposition by the precursor alone, or a window's upper end, is therefore no sign that it's stable. In the other limit, if its carbon can also become graphite with no barrier, which may be too easy, the precursor alone first goes on depositing at 50 °C in rev-vdW-DF2. Only bare C atoms and chains become graphite, so any other fragments can jam the face, and delay that by over 100 K.", "rev-vdW-DF2": 323.0, "r²SCAN+rVV10": 323.0, "optB88-vdW": 323.0}, {"member": "Cu(P(CH3)3)Cp", "note": "No temperature can be given in RPBE. With shared crowding, 698 K. As the precursor lands, a ligand already lets go of much of its hold on the metal, so its binding includes that, and its first barriers aren't those of the whole molecule. Whether a search finds such a form is partly chance, and can make similar precursors' binding differ by over 2 eV. The precursor's carbon has no sink in the model's main runs, so any that stays shuts the face, and limits the growth by assumption. A lack of deposition by the precursor alone, or a window's upper end, is therefore no sign that it's stable. In the other limit, if its carbon can also become graphite with no barrier, which may be too easy, the precursor alone first goes on depositing at 400 °C in rev-vdW-DF2. Only bare C atoms and chains become graphite, so any other fragments can jam the face, and delay that by over 100 K.", "rev-vdW-DF2": 673.0, "r²SCAN+rVV10": 673.0, "optB88-vdW": 673.0}, {"member": "Cu(acac)2", "note": "No temperature can be given in RPBE. With shared crowding, 748 K. At 525 °C in rev-vdW-DF2; 525 °C in optB88-vdW the deposit rises in step with the precursor's dose, though the precursor alone deposits almost nothing. That run has only the shared steps, and may crowd the precursor's own O, N or Si differently, so either result may be false. As the precursor lands, a ligand already lets go of much of its hold on the metal, so its binding includes that, and its first barriers aren't those of the whole molecule. Whether a search finds such a form is partly chance, and can make similar precursors' binding differ by over 2 eV. The precursor's carbon has no sink in the model's main runs, so any that stays shuts the face, and limits the growth by assumption. A lack of deposition by the precursor alone, or a window's upper end, is therefore no sign that it's stable. In the other limit, if its carbon can also become graphite with no barrier, which may be too easy, the precursor alone first goes on depositing at 450 °C in rev-vdW-DF2. Only bare C atoms and chains become graphite, so any other fragments can jam the face, and delay that by over 100 K.", "rev-vdW-DF2": 723.0, "r²SCAN+rVV10": 723.0, "optB88-vdW": 723.0}, {"member": "Cu(dmap)2", "note": "No temperature can be given in RPBE. Perhaps lower in rev-vdW-DF2, r²SCAN+rVV10 and optB88-vdW. Published ALD with this precursor runs at 80 to 175 °C, so any deposition by itself there, and the unlimited growth that follows from it, are probably false. As the precursor lands, a ligand already lets go of much of its hold on the metal, so its binding includes that, and its first barriers aren't those of the whole molecule. Whether a search finds such a form is partly chance, and can make similar precursors' binding differ by over 2 eV. The precursor's carbon has no sink in the model's main runs, so any that stays shuts the face, and limits the growth by assumption. A lack of deposition by the precursor alone, or a window's upper end, is therefore no sign that it's stable. In the other limit, if its carbon can also become graphite with no barrier, which may be too easy, the precursor alone first goes on depositing at 50 °C in rev-vdW-DF2. Only bare C atoms and chains become graphite, so any other fragments can jam the face, and delay that by over 100 K.", "rev-vdW-DF2": 323.0, "r²SCAN+rVV10": 323.0, "optB88-vdW": 323.0}, {"member": "Cu(hfac)(cod)", "note": "No temperature can be given in RPBE. Perhaps lower in rev-vdW-DF2, r²SCAN+rVV10 and optB88-vdW. As the precursor lands, a ligand already lets go of much of its hold on the metal, so its binding includes that, and its first barriers aren't those of the whole molecule. Whether a search finds such a form is partly chance, and can make similar precursors' binding differ by over 2 eV. The precursor's carbon has no sink in the model's main runs, so any that stays shuts the face, and limits the growth by assumption. A lack of deposition by the precursor alone, or a window's upper end, is therefore no sign that it's stable. In the other limit, if its carbon can also become graphite with no barrier, which may be too easy, the precursor alone first goes on depositing at 50 °C in rev-vdW-DF2. Only bare C atoms and chains become graphite, so any other fragments can jam the face, and delay that by over 100 K.", "rev-vdW-DF2": 323.0, "r²SCAN+rVV10": 323.0, "optB88-vdW": 323.0}, {"member": "Cu(hfac)(vtms)", "note": "No temperature can be given in rev-vdW-DF2, r²SCAN+rVV10, optB88-vdW and RPBE. The precursor's carbon has no sink in the model's main runs, so any that stays shuts the face, and limits the growth by assumption. A lack of deposition by the precursor alone, or a window's upper end, is therefore no sign that it's stable. In the other limit, if its carbon can also become graphite with no barrier, which may be too easy, the precursor alone still stops up to 650 °C in rev-vdW-DF2. Other residues, or fragments that don't reach bare C, can still shut the face, so that is no sign of stability either."}, {"member": "Cu(hfac)2", "note": "No temperature can be given in rev-vdW-DF2, r²SCAN+rVV10, optB88-vdW and RPBE. As the precursor lands, a ligand already lets go of much of its hold on the metal, so its binding includes that, and its first barriers aren't those of the whole molecule. Whether a search finds such a form is partly chance, and can make similar precursors' binding differ by over 2 eV. The precursor's carbon has no sink in the model's main runs, so any that stays shuts the face, and limits the growth by assumption. A lack of deposition by the precursor alone, or a window's upper end, is therefore no sign that it's stable. In the other limit, if its carbon can also become graphite with no barrier, which may be too easy, the precursor alone still stops up to 650 °C in rev-vdW-DF2. Other residues, or fragments that don't reach bare C, can still shut the face, so that is no sign of stability either."}, {"member": "[Cu(Me-amd)]2", "note": "As the precursor lands, a ligand already lets go of much of its hold on the metal, so its binding includes that, and its first barriers aren't those of the whole molecule. Whether a search finds such a form is partly chance, and can make similar precursors' binding differ by over 2 eV. The precursor's carbon has no sink in the model's main runs, so any that stays shuts the face, and limits the growth by assumption. A lack of deposition by the precursor alone, or a window's upper end, is therefore no sign that it's stable. In the other limit, if its carbon can also become graphite with no barrier, which may be too easy, the precursor alone first goes on depositing at 125 °C in rev-vdW-DF2. Only bare C atoms and chains become graphite, so any other fragments can jam the face, and delay that by over 100 K.", "rev-vdW-DF2": 398.0, "r²SCAN+rVV10": 348.0, "optB88-vdW": 398.0, "RPBE": 698.0}, {"member": "[Cu(iPr-amd)]2", "note": "No temperature can be given in RPBE. Perhaps lower in rev-vdW-DF2, r²SCAN+rVV10 and optB88-vdW. As the precursor lands, a ligand already lets go of much of its hold on the metal, so its binding includes that, and its first barriers aren't those of the whole molecule. Whether a search finds such a form is partly chance, and can make similar precursors' binding differ by over 2 eV. The precursor's carbon has no sink in the model's main runs, so any that stays shuts the face, and limits the growth by assumption. A lack of deposition by the precursor alone, or a window's upper end, is therefore no sign that it's stable. In the other limit, if its carbon can also become graphite with no barrier, which may be too easy, the precursor alone first goes on depositing at 50 °C in rev-vdW-DF2. Only bare C atoms and chains become graphite, so any other fragments can jam the face, and delay that by over 100 K.", "rev-vdW-DF2": 323.0, "r²SCAN+rVV10": 323.0, "optB88-vdW": 323.0}], "agreement": {"margin": 25.0, "all methods but RPBE": {"on_each_member's_sign": {"agree": 7, "disagree": 0}, "on_each_pair's_order": {"agree": 11, "disagree": 0, "too_close_to_tell": 10}}, "all methods": {"on_each_member's_sign": {"agree": 7, "disagree": 0}, "on_each_pair's_order": {"agree": 11, "disagree": 0, "too_close_to_tell": 10}}, "r²SCAN+rVV10 against rev-vdW-DF2": {"on_each_member's_sign": {"agree": 7, "disagree": 0}, "on_each_pair's_order": {"agree": 11, "disagree": 0, "too_close_to_tell": 10}, "mean_difference": -7.14, "mean_absolute_difference_as_percent_of_the_mean_size": 1.6, "mean_absolute_difference_in_changes_between_members_as_percent_of_their_mean_size": 7.6}, "optB88-vdW against rev-vdW-DF2": {"on_each_member's_sign": {"agree": 7, "disagree": 0}, "on_each_pair's_order": {"agree": 15, "disagree": 0, "too_close_to_tell": 6}, "mean_difference": 0.0, "mean_absolute_difference_as_percent_of_the_mean_size": 0.0, "mean_absolute_difference_in_changes_between_members_as_percent_of_their_mean_size": 0.0}}}, {"quantity": "the width of the film's window of self-limited growth up to 400 °C, in K (25 for each temperature in it)", "methods_and_checks": ["Our own mean-field simulations of thermal ALD on one face of the film, every 25 °C from 50 to 650 °C, with rate constants from plane-wave DFT: rev-vdW-DF2's structures and vibrations, and each functional's single points. Doses are 10 Pa of the precursor for 2 s and 100 Pa of each co-reactant for 10 s. optB88-vdW is close kin to rev-vdW-DF2, and RPBE has no dispersion, which can give a molecule a false barrier to landing. The model has only the film's own surface and buries free carbon only where a quantity says so, so it can miss the decomposition that ends a real window. It assumes that by-products never return, so that an uphill cycle can run, that a dose of Si or B limits itself, and that just one layer of a compound film can react in a cycle, and mixes freely. It also assumes that H and a co-reactant's own species don't crowd the precursor's, though in DFT's layers they do. Many windows rest on that, so a note gives rev-vdW-DF2's value with shared crowding where it differs. Each cycle has its own list of steps, whose choice can change a carbon-bearing precursor's growth hundreds of times, and decide whether there is any. A full layer can jam, since a step's products need their whole size in it, which can give a false lack of growth. Growth counts as the film's where it's near its composition, the precursor doesn't go on depositing with its residues, and no one foreign solid stays favoured, with over one atom a nm² of its foreign elements on the face, through all the doses (in unlimited growth, the precursor's) of the last cycle, or of most of the last ones where they swing. One usually is after some dose, so a real film may be impure. Growth doesn't count as self-limited where a longer dose of the precursor, or of a co-reactant with Al or Zn, was found to raise the deposit steeply, to several layers. All four functionals put every checked deposition from a halide, a carbonyl or RuO4 too far uphill, by about half of its enthalpy's mean size, so a lack of growth, or etching, may be false even where they agree. This model missed our pass mark against published processes (70% of each outcome right, and temperatures within 50 K, better than guessing their median and 75% in order). So did an earlier version, whose cases guided its changes. It ran at its own doses, on flat faces, and is fitted to no case, but wasn't built blind to any. Growth counted, self-limited or not, at any temperature that the paper tried, unless one foreign solid stayed favoured. The figures are rev-vdW-DF2's. Its new cases are too few for a pass. Of 6 processes that grew the metal, it grew it in 3, but all of those are just old cases with one more dose. In 6 that grew an oxide or a nitride, it grew no metal, but nothing else either. For 7 precursors, its temperatures of decomposition were a mean 219 K from the published ones (42% of the absolute temperature; +162 K with its sign), or 120 K (23%; +40 K) if their carbon can become graphite, against 85 K for guessing their median. Many of the published ones are only upper bounds, and one is disputed. On the old cases, which are no test of the changes, it grew the metal in 19 of the 24 that did (RPBE in 4, and rev-vdW-DF2 in 2 if every adsorbate crowds every other), and wrongly in 3 of the 11 that didn't. It was off by 78 K (16%; +58 K) in 18 lowest reported temperatures of growth, against 47 K for guessing, and by 267 K (50%; +255 K) in 8 of decomposition, or 126 K (24%; +37 K) with graphite, against 86 K. Temperatures outside 50 to 650 °C count as those ends, and without graphite 9 of the 15 precursors didn't decompose below 650 °C. Most of the processes that grew the metal burn the ligands of Ru, Rh or Ir, and none confirms the model's growth from a chloride, or of a silicide or an aluminide. The model also missed our pass mark on published processes for Co, Cu, Ni, Pt, W and four nitrides, with no silicide or aluminide among them. They were listed beforehand, but the model was then changed after runs on closely related cycles, and a few weren't calculated. In rev-vdW-DF2 it grew the metal in 13 of 15 that did (7 if every adsorbate crowds every other, and 4 in RPBE), though two of those were only a Cu precursor's own decomposition. The count stayed at 13 until more of nitrogen's steps were added, which made it 14, but that came after these results had been seen, so the gain is no test. It grew the metal in just 2 of 12 more that had been set aside as poorer tests. It grew a conducting nitride in 2 of 10 that did, and only from 450 °C. Of 28 that gave an oxide, another nitride or nothing, it wrongly grew the conductor in 11 (4 with that crowding), and nothing in 14. With O₂ or O₃ as the only co-reactant, all 12 processes of Co, Cu, Ni and W really gave oxides, but it gave the metal in 7. It was off by a mean 122 K (23% of the absolute temperature; +89 K with its sign) in 11 lowest reported temperatures of growth, most of all on the nitrides, against 79 K for guessing their median. In 11 temperatures of decomposition, many only bounds and none on Cu or Ni, it was off by 264 K (51%; +264 K), or 135 K (26%; +84 K) with graphite, against 66 K. Those figures count as 650 °C the 2 that didn't grow below that, and the 7 that didn't decompose (1 with graphite)."], "members": [{"member": "Cu(P(CH3)3)(acac)", "note": "The precursor's carbon has no sink in the model's main runs, so any that stays shuts the face, and limits the growth by assumption. A lack of deposition by the precursor alone, or a window's upper end, is therefore no sign that it's stable. In the other limit, if its carbon can also become graphite with no barrier, which may be too easy, the precursor alone first goes on depositing at 50 °C in rev-vdW-DF2. Only bare C atoms and chains become graphite, so any other fragments can jam the face, and delay that by over 100 K. Growth counts as self-limited at 425 to 475 °C in rev-vdW-DF2; 400 and 450 to 575 °C in r²SCAN+rVV10, though it's unlimited at a lower temperature. Only thresholds tell the two apart, so it may still rise in step with the dose. At 400 °C in r²SCAN+rVV10 the cycles don't settle, but swing, and their mean is given. Such swings need the model's uniform layer, and may not be real.", "rev-vdW-DF2": 0.0, "r²SCAN+rVV10": 0.0, "optB88-vdW": 0.0, "RPBE": 0.0}, {"member": "Cu(P(CH3)3)Cp", "note": "With shared crowding, 175 K. At 275 °C rev-vdW-DF2 favours solid C after Cu(P(CH3)3)Cp, by 1.31 eV an atom. The model keeps such atoms on top, for another dose to remove, so a real film may be less pure, or that solid. As the precursor lands, a ligand already lets go of much of its hold on the metal, so its binding includes that, and its first barriers aren't those of the whole molecule. Whether a search finds such a form is partly chance, and can make similar precursors' binding differ by over 2 eV. The precursor's carbon has no sink in the model's main runs, so any that stays shuts the face, and limits the growth by assumption. A lack of deposition by the precursor alone, or a window's upper end, is therefore no sign that it's stable. In the other limit, if its carbon can also become graphite with no barrier, which may be too easy, the precursor alone first goes on depositing at 400 °C in rev-vdW-DF2. Only bare C atoms and chains become graphite, so any other fragments can jam the face, and delay that by over 100 K.", "rev-vdW-DF2": 275.0, "r²SCAN+rVV10": 375.0, "optB88-vdW": 300.0, "RPBE": 0.0}, {"member": "Cu(acac)2", "note": "At 225 °C rev-vdW-DF2 favours solid C after Cu(acac)2, by 1.22 eV an atom. The model keeps such atoms on top, for another dose to remove, so a real film may be less pure, or that solid. At 525 °C in rev-vdW-DF2; 525 °C in optB88-vdW the deposit rises in step with the precursor's dose, though the precursor alone deposits almost nothing. That run has only the shared steps, and may crowd the precursor's own O, N or Si differently, so either result may be false. As the precursor lands, a ligand already lets go of much of its hold on the metal, so its binding includes that, and its first barriers aren't those of the whole molecule. Whether a search finds such a form is partly chance, and can make similar precursors' binding differ by over 2 eV. The precursor's carbon has no sink in the model's main runs, so any that stays shuts the face, and limits the growth by assumption. A lack of deposition by the precursor alone, or a window's upper end, is therefore no sign that it's stable. In the other limit, if its carbon can also become graphite with no barrier, which may be too easy, the precursor alone first goes on depositing at 450 °C in rev-vdW-DF2. Only bare C atoms and chains become graphite, so any other fragments can jam the face, and delay that by over 100 K. At 400 °C in r²SCAN+rVV10 the cycles don't settle, but swing, and their mean is given. Such swings need the model's uniform layer, and may not be real.", "rev-vdW-DF2": 375.0, "optB88-vdW": 375.0, "RPBE": 0.0}, {"member": "Cu(dmap)2", "note": "Published ALD with this precursor runs at 80 to 175 °C, so any deposition by itself there, and the unlimited growth that follows from it, are probably false. As the precursor lands, a ligand already lets go of much of its hold on the metal, so its binding includes that, and its first barriers aren't those of the whole molecule. Whether a search finds such a form is partly chance, and can make similar precursors' binding differ by over 2 eV. The precursor's carbon has no sink in the model's main runs, so any that stays shuts the face, and limits the growth by assumption. A lack of deposition by the precursor alone, or a window's upper end, is therefore no sign that it's stable. In the other limit, if its carbon can also become graphite with no barrier, which may be too easy, the precursor alone first goes on depositing at 50 °C in rev-vdW-DF2. Only bare C atoms and chains become graphite, so any other fragments can jam the face, and delay that by over 100 K.", "rev-vdW-DF2": 0.0, "r²SCAN+rVV10": 0.0, "optB88-vdW": 0.0, "RPBE": 0.0}, {"member": "Cu(hfac)(cod)", "note": "With shared crowding, 125 K. The model keeps such atoms on top, for another dose to remove, so a real film may be less pure, or that solid. As the precursor lands, a ligand already lets go of much of its hold on the metal, so its binding includes that, and its first barriers aren't those of the whole molecule. Whether a search finds such a form is partly chance, and can make similar precursors' binding differ by over 2 eV. The precursor's carbon has no sink in the model's main runs, so any that stays shuts the face, and limits the growth by assumption. A lack of deposition by the precursor alone, or a window's upper end, is therefore no sign that it's stable. In the other limit, if its carbon can also become graphite with no barrier, which may be too easy, the precursor alone first goes on depositing at 50 °C in rev-vdW-DF2. Only bare C atoms and chains become graphite, so any other fragments can jam the face, and delay that by over 100 K. Only thresholds tell the two apart, so it may still rise in step with the dose.", "rev-vdW-DF2": 150.0, "r²SCAN+rVV10": 125.0, "optB88-vdW": 75.0, "RPBE": 0.0}, {"member": "Cu(hfac)(vtms)", "note": "At 250 °C rev-vdW-DF2 favours solid C after Cu(hfac)(vtms), by 1.82 eV an atom. The model keeps such atoms on top, for another dose to remove, so a real film may be less pure, or that solid. The precursor's carbon has no sink in the model's main runs, so any that stays shuts the face, and limits the growth by assumption. A lack of deposition by the precursor alone, or a window's upper end, is therefore no sign that it's stable. In the other limit, if its carbon can also become graphite with no barrier, which may be too easy, the precursor alone still stops up to 650 °C in rev-vdW-DF2. Other residues, or fragments that don't reach bare C, can still shut the face, so that is no sign of stability either.", "RPBE": 0.0}, {"member": "Cu(hfac)2", "note": "At 250 °C rev-vdW-DF2 favours solid C after Cu(hfac)2, by 1.96 eV an atom. The model keeps such atoms on top, for another dose to remove, so a real film may be less pure, or that solid. As the precursor lands, a ligand already lets go of much of its hold on the metal, so its binding includes that, and its first barriers aren't those of the whole molecule. Whether a search finds such a form is partly chance, and can make similar precursors' binding differ by over 2 eV. The precursor's carbon has no sink in the model's main runs, so any that stays shuts the face, and limits the growth by assumption. A lack of deposition by the precursor alone, or a window's upper end, is therefore no sign that it's stable. In the other limit, if its carbon can also become graphite with no barrier, which may be too easy, the precursor alone still stops up to 650 °C in rev-vdW-DF2. Other residues, or fragments that don't reach bare C, can still shut the face, so that is no sign of stability either.", "RPBE": 0.0}, {"member": "[Cu(Me-amd)]2", "note": "With shared crowding, 100 K. As the precursor lands, a ligand already lets go of much of its hold on the metal, so its binding includes that, and its first barriers aren't those of the whole molecule. Whether a search finds such a form is partly chance, and can make similar precursors' binding differ by over 2 eV. The precursor's carbon has no sink in the model's main runs, so any that stays shuts the face, and limits the growth by assumption. A lack of deposition by the precursor alone, or a window's upper end, is therefore no sign that it's stable. In the other limit, if its carbon can also become graphite with no barrier, which may be too easy, the precursor alone first goes on depositing at 125 °C in rev-vdW-DF2. Only bare C atoms and chains become graphite, so any other fragments can jam the face, and delay that by over 100 K.", "rev-vdW-DF2": 75.0, "r²SCAN+rVV10": 50.0, "optB88-vdW": 100.0, "RPBE": 0.0}, {"member": "[Cu(iPr-amd)]2", "note": "As the precursor lands, a ligand already lets go of much of its hold on the metal, so its binding includes that, and its first barriers aren't those of the whole molecule. Whether a search finds such a form is partly chance, and can make similar precursors' binding differ by over 2 eV. The precursor's carbon has no sink in the model's main runs, so any that stays shuts the face, and limits the growth by assumption. A lack of deposition by the precursor alone, or a window's upper end, is therefore no sign that it's stable. In the other limit, if its carbon can also become graphite with no barrier, which may be too easy, the precursor alone first goes on depositing at 50 °C in rev-vdW-DF2. Only bare C atoms and chains become graphite, so any other fragments can jam the face, and delay that by over 100 K.", "rev-vdW-DF2": 25.0, "r²SCAN+rVV10": 0.0, "optB88-vdW": 0.0, "RPBE": 0.0}, {"member": "[CuCl]3", "note": "With shared crowding, 175 K. For this halide the functionals may err downhill. rev-vdW-DF2's enthalpy of 1/4 [CuCl]4(g) → Cu(s) + 1/2 Cl2(g) at 25 °C is 0.72 eV, 28% under ωB97M-V's 1.00 (which uses the metal's measured sublimation), and optB88-vdW's is near it. So their growth, above all by the precursor alone, may be false or begin too cold. In rev-vdW-DF2 CuCl's dose is over 10,000 times its vapour pressure at 50 °C, so it would probably just condense there. The model doesn't let it, so any growth there may be false.", "rev-vdW-DF2": 250.0, "optB88-vdW": 275.0, "RPBE": 0.0}, {"member": "[CuI]3", "note": "For this halide the functionals may err downhill. rev-vdW-DF2's enthalpy of 1/4 [CuI]4(g) → Cu(s) + 1/2 I2(g) at 25 °C is 0.16 eV, 62% under ωB97M-V's 0.42 (which uses the metal's measured sublimation), and optB88-vdW's is near it. So their growth, above all by the precursor alone, may be false or begin too cold. In rev-vdW-DF2 CuI's dose is over 10,000 times its vapour pressure at 50 to 175 °C, so it would probably just condense there. The model doesn't let it, so any growth there may be false.", "rev-vdW-DF2": 0.0, "r²SCAN+rVV10": 0.0, "optB88-vdW": 0.0, "RPBE": 0.0}]}]}